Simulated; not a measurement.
{"formula": "Sr3GeSe4", "space_group": "Pmn2_1", "property": "large polarons", "method": {"name": "r²SCAN+rVV10, by Fröhlich's model and Feynman's solution of it, from the band masses, the Born charges and the vibrations at Γ, with the response to a field in r²SCAN", "program": "dft", "known_error": "In our tests on six simple semiconductors and halides, the electrons' coupling lay within 20% of the value that follows from measurements in five (listed by Devreese, arXiv:cond-mat/0004497) and was half of it in CuCl (whose measured phonon we took from memory), and holes, edges of d or f bands and compounds of Pb, Bi or Po weren't tested."}, "notes": ["Spin–orbit coupling is left out. Where an edge is made of the levels of Se, other than s levels, it can change that carrier's mass severalfold, and the other values change with the mass.", "Masses are in electron masses, at the polar phonons' energy from each band edge, and α is the Fröhlich coupling. The model leaves out short-range forces, which can trap a carrier whatever its α.", "Here k is in the reciprocal vectors of the cell that is given.", "The remaining notes are on the crystal's structure and ground state.", "The gap in r²SCAN+rVV10 is typically 20 to 30% too narrow, by our tests."], "caution": "Some of these results are doubtful; see the notes after them.", "structure": {"cell": {"a": 12.284, "b": 6.188, "c": 6.188}, "sites": [["Sr", "2a", 0, 0.2453, 0], ["Sr", "4b", 0.2499, 0.2488, 0.499], ["Ge", "2a", 0, 0.7816, 0.4642], ["Se", "2a", 0, 0.1922, 0.4971], ["Se", "2a", 0, 0.7484, 0.0538], ["Se", "4b", 0.2456, 0.7493, 0.4976]], "relaxed_in": "r²SCAN+rVV10", "starting_structure": "a calculated one from the Alexandria database"}, "values": {"electron_frohlich_coupling": null, "electron_polaron_binding_meV": null, "electron_polaron_mass_m_e": null, "hole_frohlich_coupling": null, "hole_polaron_binding_meV": null, "hole_polaron_mass_m_e": null, "mean_longitudinal_polar_phonon_meV": null}, "ground_state": {"method": "r²SCAN+rVV10", "program": "dft", "energy_above_hull_meV_per_atom": 49, "magnetic_order": "none"}, "notes_on_the_results": {"notes": ["A polar vibration is so soft that the coupling depends on small errors in the forces. The lowest polar one lies at 29 cm⁻¹, and its kinetic energy is 61% Ge and 31% Se. Adding (2.5 meV)² to the square of each vibration's energy changes the coupling by more than our limit of 8%.", "ε∞ is 5.82 and ε₀ is 36.5, and 1/ε∞ − 1/ε₀, as a mean over directions, is 0.130. The longitudinal polar modes that screen most lie between 6 and 27 meV. One mean stands for them only roughly. Of all this, only ε∞ counts as a value.", "Electrons, at the zone-boundary point k = (0, 0.5, 0.5): the conductivity mass is 0.38, and α uses ⟨√m⟩² = 0.48, over 2 bands. Summed over the polar modes, α is 2.85, and with a mean phonon of 16 meV the length √(ħ/2mω) is 22.3 Å. The polaron is bound by 47.6 meV, and its mass is 0.99. With the band's anisotropy, the coupling is taken to add to the polaron's mass as α = 4.09 would in a round band. The bands' mixing, which is left out, would make the polaron heavier. By direction and band, the masses run from about 0.13 to 5.2 or more, so one mass stands for them only roughly. None of these numbers for the electrons counts as a value, since they rest on that soft vibration.", "Holes, at the zone-boundary point k = (0.5, 0.5, 0.5): the conductivity mass is 0.64, and α uses ⟨√m⟩² = 0.71, over 2 bands. Summed over the polar modes, α is 3.44, and with a mean phonon of 16 meV the length √(ħ/2mω) is 18.3 Å. The polaron is bound by 57.7 meV, and its mass is 1.5. With the band's anisotropy, the coupling is taken to add to the polaron's mass as α = 3.85 would in a round band. The bands' mixing, which is left out, would make the polaron heavier. By direction and band, the masses run from about 0.39 to 2.1 or more, so one mass stands for them only roughly. None of these numbers for the holes counts as a value, since they rest on that soft vibration."]}, "run_times": {"this_property": ["r²SCAN+rVV10 finite-difference Γ-point phonons with their ground state (16 atoms, 36 k-points): 4.3 min on 16 vCPUs (Intel Xeon).", "r²SCAN DFPT permittivity and Born charges with their ground state (16 atoms, 36 k-points, 108-point k-mesh for the density and further k-points of its own for the field's response): 3.1 min on 16 vCPUs (Intel Xeon).", "r²SCAN+rVV10 single point with band energies, 2 runs (16 atoms, 18 k-points, bands at 56 k-points): 19 to 35 s each on 16 vCPUs.", "r²SCAN+rVV10 single point with band energies (16 atoms, 18 k-points, bands at 5 k-points): 20 s on 4 vCPUs (Intel Xeon).", "Together these used 2.2 vCPU-hours."]}}